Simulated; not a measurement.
{"formula": "AgNiO2", "space_group": "P6_3/mmc", "property": "magnetic ordering temperature, exchange couplings and magnons", "method": {"name": "r²SCAN linear response, with a classical Monte Carlo", "program": "The DFT code and UppASD 6.0.2"}, "notes": ["The spins are turned slightly, with all the electrons free to relax, and the energy is mapped on E = −Σ J e·e over pairs of unit vectors, so a positive J favours parallel spins.", "The response leaves out the U with which the crystal was relaxed.", "The Curie–Weiss temperature is much rougher than an ordering temperature, and can have the wrong sign where couplings compete.", "A coupling's neighbours are the number of such pairs that an atom of its first site has, on average.", "The remaining notes are on the crystal's structure and ground state.", "r²SCAN+U can choose the wrong magnetic order, or give one to a crystal that really has none."], "caution": "Some of these results are doubtful; see the notes after them.", "structure": {"cell": {"a": 2.947, "c": 12.202}, "sites": [["Ag", "2c", "1/3", "2/3", 0.25], ["Ni", "2a", 0, 0, 0], ["O", "4f", "1/3", "2/3", 0.0815]], "relaxed_in": "r²SCAN+U (U = 2.4 eV on Ni)", "starting_structure": "a calculated one from the Materials Project"}, "values": {"curie_temperature_K": 287, "mean_field_temperature_K": 341, "curie_weiss_temperature_K": 341, "model_keeps_the_order": true, "magnon_bandwidth_meV": 292, "spin_wave_stiffness_meV_Å2": 753, "exchange_stiffness_pJ_per_m": 6.6, "mean_spins_with_what_they_induce_μB": {"Ni": 1.0}, "chief_couplings": [{"pair": "Ni–Ni", "distance_Å": 2.95, "neighbours": 6, "J_meV": 5.5}, {"pair": "Ni–Ni", "distance_Å": 5.1, "neighbours": 6, "J_meV": -0.5}, {"pair": "Ni–Ni", "distance_Å": 5.89, "neighbours": 6, "J_meV": 8.2}, {"pair": "Ni–Ni", "distance_Å": 6.1, "neighbours": 2, "J_meV": -0.5}, {"pair": "Ni–Ni", "distance_Å": 6.78, "neighbours": 12, "J_meV": 0.25}, {"pair": "Ni–Ni", "distance_Å": 8.48, "neighbours": 12, "J_meV": 0.7}, {"pair": "Ni–Ni", "distance_Å": 8.84, "neighbours": 6, "J_meV": -0.35}]}, "ground_state": {"method": "r²SCAN+U", "program": "dft", "energy_above_hull_meV_per_atom": 0, "magnetic_order": "ferromagnetic"}, "notes_on_the_results": {"notes": ["An oxide or a halide without a gap is often a false metal, whose couplings can be far from the real crystal's.", "In this calculation it is a metal.", "All of one atom's couplings add up to: Ni +88.1 meV. The model fades them out between 12 and 24 Å, and each sum is of the faded ones, though the chief couplings are given whole.", "In the model this order is stable against every small turn, so no spiral, canting or other order lies lower.", "Moments this small change their size as they turn, which the model leaves out, so the temperatures may be wrong by a factor of two or more.", "The magnons are from linear spin-wave theory without anisotropy. Their stiffness is the geometric mean of three principal values that run from 390 to 1000 meV Å². The higher magnons would be broadened by the electrons' spin flips. The model holds these small moments at a fixed size, so its magnons may be far off.", "The response is on a k-mesh of 1,156 points, with a smearing of 0.1 eV.", "A metal's distant couplings converge slowly. In our test on 142 metals of up to 16 atoms, by the force theorem, a k-mesh 1.5 times as fine, with the couplings faded out by 36 Å, changed the mean-field temperature by a median 1%. It changed those stiffnesses and magnon speeds that we would give as values by a median 3%, and one in ten by over 14%, and it reversed the order's stability against small turns in 9 of the metals.", "The remaining notes are on the crystal's structure and ground state.", "The crystal comes out as a metal with its U, which suits insulators: a U favours moments, and an order of charges or orbitals that would open a gap can be missed."]}, "run_times": {"this_property": ["r²SCAN single point (8 atoms, 243 k-points, spin-polarised, light settings): 7 s on 4 vCPUs (AMD EPYC).", "r²SCAN single point with exchange couplings (8 atoms, 1,156 k-points, spin-polarised): 5.7 min on 8 vCPUs (Intel Xeon).", "UppASD, classical Heisenberg Monte Carlo temperature scan with the model's ground state and spin waves (2 spins and 1,254 couplings per cell, supercells of some thousands of spins): 11 min on 2 vCPUs (Intel Xeon).", "Together these used 68 vCPU-minutes."]}}